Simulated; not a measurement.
{"formula": "Cs3AlBi2", "space_group": "Ibam", "property": "orbital make-up of the electronic states", "method": {"name": "r²SCAN+rVV10, with Löwdin's projections of the states", "program": "our DFT code", "known_error": "In our tests on 61 crystals, our DFT code and VASP agreed within 0.05 eV on a centre and 1 point on a share nine times in ten, but another choice of orbitals often changes a share by 10 to 60% of itself, and typically moves a centre by 0.1 eV, or by 0.3 for an early metal's d and 0.7 for a metal's p."}, "notes": ["Our DFT code projects the states on free atoms' orbitals, made orthogonal by Löwdin's method, and our own script averages over energy, so counts and shares are approximate.", "A shell's centre is the mean energy of the middle 80% of its filled states, over all its element's atoms, and its marks are the means around their 10% and 90% points. Its count includes its share of the bonds, so a formally empty shell has one too.", "Energies are from the valence-band top, and states are counted down to −17 eV. A shell may have gaps between its marks, so its centre is a mean and needn't be a level. Weight in a distant band can pull a mark far out, and the centre too.", "The shares of the highest filled and the lowest empty state are means over any states that are degenerate with them. Those within 0.3 eV can differ, since a flatter band nearby can outweigh that state.", "The empty d shell of Cs isn't projected on, so the other atoms' shares take in part of that weight.", "These states are calculated without spin–orbit coupling, which would split Bi 6p and Cs 5p, and could mix or swap the make-up of the band edges.", "The remaining notes are on the crystal's structure and ground state.", "The ground state's two gaps alone don't show whether spin–orbit coupling has inverted the bands.", "Without spin–orbit coupling, the gap in r²SCAN+rVV10 of a compound of Pb, Bi or Po can be far wider than the real one, as it is in PbTe and Bi₂Te₃.", "With spin–orbit coupling a gap in r²SCAN+rVV10 is usually too narrow, unless the bands are inverted, so it needn't be nearer the real one than the gap without."], "caution": "Some of these results are doubtful; see the notes after them.", "structure": {"cell": {"a": 9.033, "b": 16.257, "c": 7.524}, "sites": [["Cs", "4a", 0, 0, 0.25], ["Cs", "8j", 0.2197, 0.3293, 0], ["Al", "4b", 0.5, 0, 0.25], ["Bi", "8j", 0.1706, 0.5911, 0]], "relaxed_in": "r²SCAN+rVV10", "starting_structure": "a guess, made by putting other elements into a structure that a learned potential had relaxed, and scaling its cell"}, "values": {"filled_shells": {"Cs 5p": {"electrons_per_atom": 6.0, "centre_eV": -9.92, "lower_mark_eV": -10.6, "upper_mark_eV": -9.5}, "Al 3p": {"electrons_per_atom": 1.9, "centre_eV": null, "lower_mark_eV": null, "upper_mark_eV": -1.0}, "Bi 6s": {"electrons_per_atom": 1.7, "centre_eV": -10.01, "lower_mark_eV": -11.0, "upper_mark_eV": -7.5}, "Bi 6p": {"electrons_per_atom": 4.2, "centre_eV": -1.25, "lower_mark_eV": -3.7, "upper_mark_eV": -0.3}}, "shares_within_0.3_eV_of_the_valence_band_top_percent": {"Bi 6p": 89, "Al 3p": 1, "the rest": 10}, "shares_within_0.3_eV_of_the_conduction_band_bottom_percent": {"Bi 6s": 16, "Bi 6p": 13, "the rest": 71}, "shares_of_the_highest_filled_state_percent": {"Bi 6p": 92, "the rest": 8}, "shares_of_the_lowest_empty_state_percent": {"Bi 6s": 19, "Bi 6p": 2, "the rest": 78}}, "ground_state": {"method": "r²SCAN+rVV10", "program": "our DFT code", "energy_above_hull_meV_per_atom": 16, "magnetic_order": "none"}, "notes_on_the_results": {"notes": ["Part of Al 3p lies far down, among the s bands, which pull its lower mark down to −10.4 eV, and can pull its centre too, which comes out at −3.37 eV, so neither is given as a value.", "The highest energy at which Cs 5p holds most of the states is −9.29 eV, with no empty range between that and the next filled states.", "The rest of the states lies in shells that aren't named, such as most elements' outer s, or in no orbital, as between the atoms. At the conduction-band bottom it is so large that the named shells are a poor description. Most metals' empty p shells aren't projected on, so their neighbours' counts and shares take in part of that weight."]}, "run_times": {"this_property": ["Our DFT code, r²SCAN+rVV10 single point with density of states (12 atoms, 5×5×5 k-mesh, 8×8×8 k-mesh for the density of states): 68 s on 16 vCPUs (Intel Xeon)."]}}